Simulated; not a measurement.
{"formula": "CaCeAs2", "space_group": "R-3m", "property": "electric field gradients and quadrupole couplings", "method": {"name": "r²SCAN+rVV10", "program": "dft", "known_error": "In our tests on 74 crystals, 83 quadrupole couplings of various elements lay typically 10% from the measured ones, and within 25% four times in five, though small ones can be far off."}, "notes": ["The gradients are for atoms at rest. Vzz is the tensor's principal value of largest size. A coupling is the size of eQVzz/h, for the isotope's tabulated quadrupole moment Q (Stone, IAEA, INDC(NDS)-0833, 2021).", "Spin–orbit coupling is left out, which can move the gradients at and beside Ce. In our tests it moved some heavy elements' by next to nothing, and Bi's in Bi₂Se₃ by over half.", "The remaining notes are on the crystal's structure and ground state.", "r²SCAN leaves the 4f electron of trivalent Ce at the Fermi level, which can make an insulator a metal. A partly filled 4f shell has several states in r²SCAN, and a calculation can end in one that is up to 0.1 eV per atom above the lowest."], "caution": "The crystal's structure or ground state is in some doubt; see the notes after the results.", "structure": {"cell": {"a": 4.23, "c": 20.334}, "sites": [["Ca", "3a", 0, 0, 0], ["Ce", "3b", 0, 0, 0.5], ["As", "6c", 0, 0, 0.2449]], "relaxed_in": "r²SCAN+rVV10", "starting_structure": "a calculated one from the Alexandria database"}, "values": {"sites": {"Ca": {"Vzz_1e21_V_per_m2": -0.44, "asymmetry": 0.0, "isotope": "43Ca", "quadrupole_coupling_size_MHz": 0.43, "highest_NQR_line_MHz": 0.092}, "Ce": {"Vzz_1e21_V_per_m2": null}, "As": {"Vzz_1e21_V_per_m2": 1.64, "asymmetry": 0.0, "Vzz_axis": "along c", "isotope": "75As", "quadrupole_coupling_size_MHz": 12.3, "highest_NQR_line_MHz": 6.15}}}, "ground_state": {"method": "r²SCAN+rVV10", "program": "dft", "energy_above_hull_meV_per_atom": 0, "magnetic_order": "none"}, "notes_on_the_results": {"notes": ["In 10²¹ V/m², Vzz comes out as +4.56 (asymmetry 0.00) at Ce. That isn't given as a value, since the f shell may be partly filled, and this calculation can't be relied on for which of its orbitals are filled.", "By Löwdin's projections, As's p orbital along the axis of Vzz holds 1.31 electrons, and the two across it 1.32 each on average. These counts move charge from anions to cations, so they compare only between sites with like neighbours, and to about 0.03 electron. In our tests an imbalance of under 0.2 electron followed the gradient poorly.", "The remaining notes are on the crystal's structure and ground state.", "At its size, the gap in r²SCAN+rVV10 is typically 20 to 40% too narrow, by our tests, and can be under half the real one.", "Its Ce comes out tetravalent, with no moment, which is doubtful in a compound without N, O, F or Cl: in our tests Ce was trivalent in all 30 such compounds that had a gap and a measured structure, though most of their formulas ask for that. So the real crystal, if it exists, may have moments on Ce, and then a narrower gap or none, whatever the method's usual error."]}, "run_times": {"this_property": ["r²SCAN+rVV10 single point with electric field gradients (4 atoms, 392 k-points): 23 s on 4 vCPUs (Intel Xeon).", "r²SCAN+rVV10 single point (4 atoms, 392 k-points): 18 s on 4 vCPUs (AMD EPYC).", "Together these used 2.7 vCPU-minutes."]}}